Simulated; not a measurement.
{"formula": "Sc3ZnC", "space_group": "Imma", "property": "electric field gradients and quadrupole couplings", "method": {"name": "r²SCAN", "program": "dft", "known_error": "In our tests on 74 crystals, 83 quadrupole couplings of various elements lay typically 10% from the measured ones, and within 25% four times in five, though small ones can be far off."}, "notes": ["The gradients are for atoms at rest. Vzz is the tensor's principal value of largest size. A coupling is the size of eQVzz/h, for the isotope's tabulated quadrupole moment Q (Stone, IAEA, INDC(NDS)-0833, 2021). A site's number counts its element's sites in the structure's order."], "caution": "Some of these results are doubtful; see the notes after them.", "values": {"sites": {"Sc1": {"Vzz_1e21_V_per_m2": -9.8, "asymmetry": 0.04, "Vzz_axis": "along b (towards a neighbouring C)", "isotope": "45Sc", "quadrupole_coupling_size_MHz": 52.1, "highest_NQR_line_MHz": 11.2}, "Sc2": {"Vzz_1e21_V_per_m2": -10.2, "asymmetry": 0.13, "Vzz_axis": "towards a neighbouring C", "isotope": "45Sc", "quadrupole_coupling_size_MHz": 54.4, "highest_NQR_line_MHz": 11.6}, "Zn": {"Vzz_1e21_V_per_m2": -2.54, "asymmetry": 0.19, "isotope": "67Zn", "quadrupole_coupling_size_MHz": 7.48, "highest_NQR_line_MHz": 2.23}, "C": {"Vzz_1e21_V_per_m2": -0.11, "asymmetry": 0.48}}}, "structure": {"cell": {"a": 6.383, "b": 8.871, "c": 6.32}, "sites": [["Sc", "4e", 0, 0.25, 0.0655], ["Sc", "8g", 0.25, 0.5327, 0.25], ["Zn", "4e", 0, 0.25, 0.5065], ["C", "4a", 0, 0, 0]], "relaxed_in": "r²SCAN", "starting_structure": "a calculated one from the Open Quantum Materials Database"}, "ground_state": {"method": "r²SCAN", "program": "dft", "energy_above_hull_meV_per_atom": 0, "magnetic_order": "none"}, "notes_on_the_results": {"notes": ["At Zn and C, a coarser mesh of k-points may change the gradient by up to a quarter, or by 0.04 × 10²¹ V/m² where it is small."]}, "run_times": {"this_property": ["r²SCAN single point with electric field gradients, 2 runs (10 atoms): 12 s (10×10×10 k-mesh) and 26 s (13×13×13 k-mesh) on 16 vCPUs (AMD EPYC)."]}}